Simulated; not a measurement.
{"formula": "LiCuVO4", "space_group": "Imma", "property": "the electronic and static permittivities, Born charges and optical vibrations at Γ", "method": {"name": "the dielectric response, starting from the crystal as relaxed in HSE06", "program": "our DFT code", "run_in": "HSE06", "as_run": ["Our DFT code calculated the response to a field and the vibrations at Γ by perturbation theory in HSE06, for the relaxed crystal, in its magnetic order and averaged over that order's domains. The force constants come from a coarser k-mesh than usual, on which soft polar vibrations come out too soft."], "by_quantity": ["birefringence: HSE06, of the electrons alone, at long wavelengths; in size", "refractive index: HSE06, of the electrons alone, at long wavelengths"], "in_general": "Perturbation theory gives the electronic permittivity and, except in most magnets, the Born charges. Where it can't take the ground state's functional, another stands in. Harmonic vibrations give the ions' part. Against measurements, r²SCAN's electronic permittivity was typically 5% off (HSE06's 2%), at worst 31% high or 66% low, and the top frequency 3%. Across 120 crystals, r²SCAN's static permittivity was typically 4% off below 20, and 21% above. Our DFT code gives the electrons' response and force constants. A repeat uses VASP. Our own scripts take slopes where runs give only forces or Berry phases, impose symmetry and sum rules, find the modes, and apply Gonze and Lee's formulas."}, "caution": "Some of these results are doubtful; see the notes after them.", "structure": {"cell": {"a": 5.617, "b": 5.751, "c": 8.906}, "sites": [["Li", "4c", 0.25, 0.25, 0.25], ["Cu", "4a", 0, 0, 0], ["V", "4e", 0, 0.25, 0.6162], ["O", "8h", 0, 0.016, 0.7233], ["O", "8i", 0.2375, 0.25, -0.0032]], "relaxed_in": "HSE06", "starting_structure": "a measured one from the Crystallography Open Database"}, "values": {"electronic_permittivity": 4.12, "static_permittivity": 14.5, "refractive_index": 2.029, "birefringence": 0.217, "lowest_optical_vibration_at_Γ_in_cm⁻¹": 105, "highest_vibration_at_Γ_without_the_longitudinal_shift_in_cm⁻¹": 931, "highest_vibration_at_Γ_with_the_longitudinal_shift_in_cm⁻¹": 996}, "notes_on_the_results": {"notes": ["Our DFT code calculated the response to a field and the vibrations at Γ by perturbation theory in HSE06, for the relaxed crystal, in its magnetic order and averaged over that order's domains. The force constants come from a coarser k-mesh than usual, on which soft polar vibrations come out too soft.", "Electronic permittivity ε∞, with the ions held: 4.59 along a, 4.06 along b and 3.70 along c, with a mean of 4.12. Well below the gap and above the vibrations, the mean gives a refractive index of 2.029, and the birefringence is 0.217.", "Born charges in e, as means over directions: Li +1.37 (principal values +0.88, +1.52 and +1.71), Cu +2.27 (principal values +1.27, +2.71 and +2.83), V +3.91 (principal values +3.46, +3.53 and +4.73), O1 −1.68 (principal values −3.10, −0.99 and −0.94), O2 −2.10 (principal values −3.88, −1.42 and −0.99).", "Static permittivity, with the ions free and the cell held: 12.4 along a, 11.0 along b and 20.0 along c, with a mean of 14.5. Of the 10.4 that the ions add to the mean, 3.53 comes from the vibration at 138 cm⁻¹ (kinetic energy 52% Cu, 22% O, 16% V and 11% Li), 1.42 from that at 297 cm⁻¹ (81% Li and 15% O) and 1.20 from that at 202 cm⁻¹ (80% Li and 16% Cu). The lowest vibration that adds 0.1 or more is at 121 cm⁻¹ (88% Li), and adds 0.59. The polar vibrations' mean frequency, weighted by what each adds and taken over inverse squares, is 185 cm⁻¹.", "Optical vibrations at Γ, without the longitudinal shift, run from 105 to 931 cm⁻¹, and number 39. The lowest one's kinetic energy is 97% Cu, and the highest one's 87% O and 13% V. With the field that a long polar wave brings, the highest frequency in any direction is 996 cm⁻¹, and that vibration's kinetic energy is 66% O and 33% V."]}, "run_times": {"this_calculation": ["Our DFT code, HSE06 DFPT Γ-point phonons with their ground state (28 atoms, 15 k-points, spin-polarised): 2.4 h on 32 vCPUs (AMD EPYC).", "Our DFT code, HSE06 single point (28 atoms, 30 k-points, spin-polarised): 46 s on 16 vCPUs (AMD EPYC).", "Our DFT code, HSE06 DFPT permittivity and Born charges with their ground state (28 atoms, 30 k-points, spin-polarised): 26 min on 32 vCPUs (AMD EPYC).", "Together these used 93 vCPU-hours."]}}